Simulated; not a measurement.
{"formula": "VS2", "space_group": "P-3m1", "property": "relaxed structure and formation energy", "method": {"name": "r²SCAN+rVV10", "program": "dft", "known_error": "On layered crystals in our tests, it missed measured formation enthalpies by 0.08 eV per atom and volumes by 1.9% on average. Its competing phases and elements may have used any of our builds. Put on one zero, their energies agreed within 0.13 meV per atom in nine of ten, but about one magnetic run in fifty ended in another state."}, "notes": ["A learned potential took the relaxation's first steps, and DFT finished it. No distortion of lower symmetry was looked for, except any that an order of spins or orbitals brings, so the crystal may be unstable against one.", "The hull is built from a list of measured and predicted phases of these elements, in the same method. Most of those were relaxed by a learned potential and then loosely by DFT, which in a few left the potential's cell as it was.", "In our tests the cohesive energies of 22 transition metals missed by 0.4 eV per atom on average, and a compound carries its elements' errors in proportion.", "The formation energy is relative to bcc V and orthorhombic S₈.", "A real form can lie above another if it is made at high pressure or temperature. DFT can also misrank two forms, as r²SCAN puts rutile above anatase, and hcp Co above bcc.", "r²SCAN+rVV10 can give a metal moments that are too large, or that the real one lacks, and can choose the wrong order."], "caution": "Some of these results are doubtful; see the notes after them.", "structure": {"cell": {"a": 3.257, "c": 5.745}, "sites": [["V", "1a", 0, 0, 0], ["S", "2d", "1/3", "2/3", 0.2473]], "relaxed_in": "r²SCAN+rVV10", "before_relaxation": {"source": "a calculated one from the Alexandria database", "space_group": "C2/m", "cell": {"a": 5.52, "b": 3.189, "c": 6.633, "beta": 98.65}, "sites": [["V", "2a", 0, 0, 0], ["S", "4i", 0.2929, 0, 0.7759]]}}, "values": {"formation_energy_eV_per_atom": -1.037, "energy_above_hull_meV_per_atom": 27, "cohesive_energy_eV_per_atom": 4.73, "band_gap_eV": 0.0, "states_at_fermi_level_per_eV_per_atom": 0.15, "unenhanced_sommerfeld_coefficient_mJ_per_K2_per_mol_of_atoms": 0.35, "density_g_per_cm3": 3.62, "volume_Å3_per_atom": 17.59, "magnetic_order": "ferromagnetic", "kind_of_order_is_decided_in_this_method": false, "net_moment_μB_per_formula_unit": 1.0, "dimensions_of_bonding": 2, "is_polar": false, "nearest_neighbours_Å": {"V–S": 2.36}, "neighbours": {"V": "6 S at 2.36 Å [VS₆ octahedron]", "S": "3 V at 2.36 Å"}, "shortest_distances_of_other_pairs_Å": {"V–V": 3.26}, "lowest_mixture_of_other_formulas": [{"formula": "V5S8", "space_group": "C2/m", "share_of_atoms": 0.722, "formation_energy_eV_per_atom": -1.218, "structure_is_from": "the Materials Project"}, {"formula": "VS4", "space_group": "C2/c", "share_of_atoms": 0.278, "formation_energy_eV_per_atom": -0.661, "structure_is_from": "the Materials Project"}], "energy_above_that_mixture_meV_per_atom": 27}, "notes_on_the_results": {"notes": ["The states at the Fermi level are averaged over about 0.1 eV. Its bands overlap so little that this average may be what gives it most of them, so they and the Sommerfeld coefficient are only rough.", "The crystal's relaxation moved far from the starting structure.", "The crystal's relaxation began in space group C2/m with 3 atoms in the primitive cell, and ended within 0.03 Å of the higher symmetry of space group P-3m1.", "Through its 6 S, V shares edges with 6 V.", "The strongest bonds, judged by their lengths, form layers, and the shortest contact between those is S–S at 3.46 Å.", "Another structure of this formula, one from the Materials Project in space group P6_3/mmc, lies 13 meV per atom below the crystal. That structure has a formation energy of −1.050 eV per atom and 17.7 Å³ per atom, and is listed with 6 atoms in its primitive cell. On its own mesh of k-points, that structure's gap is 0.1 eV in r²SCAN+rVV10 (a full calculation may find another magnetic order, and a gap that differs by about 1 eV).", "The relaxed crystal is itself among the listed phases, one from the Materials Project, and the Materials Project or the COD lists a sample in that entry's space group, which needn't be the relaxed crystal's.", "The magnetic order is undecided, since the lowest states are too close to rank with confidence.", "It has no gap, as the valence and conduction bands overlap, by at least 0.17 eV.", "Its bands, in r²SCAN+rVV10, touch or overlap only slightly, and that functional can close a real gap."]}, "run_times": {"relaxation_and_ground_state": ["The learned potential PET-OMat, first guess at the structure, which DFT may not use (3 atoms): 10 s on 4 vCPUs (AMD EPYC).", "r²SCAN+rVV10 single point, 9 runs (3 atoms): from 6 s (147 k-points, spin-polarised) to 12 s (960 k-points, spin-polarised, light settings) on 4 vCPUs (AMD EPYC), summing to 80 s.", "r²SCAN+rVV10 single point, 10 runs (spin-polarised, light settings): from 4 s (6 atoms, 392 k-points) to 16 s (12 atoms, 252 k-points) on 16 vCPUs, summing to 90 s.", "r²SCAN+rVV10 relaxation, 14 runs: from 7 s (6 atoms, 200 k-points, spin-polarised, 5 steps) to 42 s (12 atoms, 192 k-points, spin-polarised, 11 steps) on 16 vCPUs (AMD EPYC), summing to 4.0 min.", "r²SCAN+rVV10 single point with band energies, 6 runs (3 atoms, 4,000 k-points, spin-polarised): from 13 s (bands at 22 k-points) to 28 s (bands at 1,275 k-points) on 16 vCPUs, summing to 1.8 min.", "Together these used 2.0 vCPU-hours."]}}